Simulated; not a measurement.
{"formula": "AlB2", "space_group": "P6/mmm", "property": "dilute substitutional solute", "of": {"solute": "Si"}, "method": {"name": "r²SCAN supercell, relaxed in a fixed cell and corrected for its strain", "program": "dft", "known_error": "In pure non-magnetic metals, plain r²SCAN missed 22 measured heats of solution by 0.13 eV on average and up to 0.5, 32 changes of volume by 0.6 Å³ and up to 3.8, with transition metals' the worst, and 18 bindings with a vacancy by 0.07 eV and up to 0.2, and all three heats at saturation were 0.3 to 0.7 eV too high; no compound was checked."}, "notes": ["One atom of Si took the place of one of Al or B in a supercell of 81 atoms that repeats every 9.6 Å, and the atoms were relaxed in the fixed cell. Each of two unlike sites was calculated."], "caution": "Some of these results are doubtful; see the notes after them.", "values": {"replaces": "Al", "heat_of_solution_from_its_element_eV": 2.22, "chemical_potential_of_the_replaced_atom_for_that_heat_from_its_element_eV": 0.0, "heat_of_solution_at_saturation_eV": 2.22, "change_of_volume_Å3_per_solute_atom": 1.1, "strongest_binding_with_a_neighbouring_vacancy_eV": 0.23, "that_vacancy_is_of": "Al"}, "structure": {"cell": {"a": 2.993, "c": 3.269}, "sites": [["Al", "1a", 0, 0, 0], ["B", "2d", "1/3", "2/3", 0.5]], "relaxed_in": "r²SCAN", "starting_structure": "a calculated one from the Materials Project"}, "ground_state": {"method": "r²SCAN", "program": "dft", "energy_above_hull_meV_per_atom": 18, "magnetic_order": "none"}, "notes_on_the_results": {"notes": ["Its heat of solution on Al is 2.22 eV, counted from Si (space group Fd-3m). That is for the growth of the host that favours the solute most, with a chemical potential, counted from the element at 0 K, of 0.00 eV for Al, in equilibrium with elemental Al. The heat would be 3.09 eV on B, in the growth that favours each. None of the compounds of Si that were calculated would form first in that growth, so the heat at saturation is the same. The higher the heat at saturation, the less dissolves.", "With the Si on Al, relaxing moves the nearest atoms: 12 B by 0.02 Å outwards. The Si stays on the site, and as nearest neighbours has 12 B at 2.39 Å. By the cell's stress and the host's bulk modulus, each atom of Si would swell the crystal by 1.1 Å³, or 13% of a mean atom's volume. This state has no moments, and no run started with one on the solute.", "On B the Si would change the volume by +13.5 Å³, and has 3 B at 1.89 Å.", "Its binding energy with a vacancy of Al at 2.99 Å is 0.23 eV, so they attract. There the Si, which is on Al, moves 0.45 Å towards the empty site. With other neighbours it is −0.05 eV for Al at 3.27 Å. Each is counted from the solute and the vacancy in cells of their own, with every cell corrected for its strain. A lone vacancy takes −0.75 eV on Al and 1.46 eV on B, in the growth for which the heat of solution is given.", "With a vacancy of B at 2.38 Å, the Si moves over half way into the empty site, and the cell lies 1.86 eV under the two apart. That can part into other defects than those two, so it isn't counted as a binding, though it may be bound.", "A vacancy of B at 2.38 Å gains 1.86 eV beside the Si, and alone takes only 1.46 eV in the growth for which the heat of solution is given. So by these energies the Si would make its own vacancy, and dissolve more cheaply than the heat of solution says, which is for the lone atom.", "No site between the atoms was calculated. Each cell was relaxed again after the Si, or a lone vacancy's neighbour, had been pushed 0.3 Å off its place, so that no symmetry could hold it. That gained no more than 0.02 eV. A lower form may still have been missed. Zero-point motion and the entropy of vibrations are left out."]}, "run_times": {"this_property": ["Choice of a supercell: 3 s on 16 vCPUs (AMD EPYC).", "r²SCAN single point (3 atoms, 5,832 k-points): 15 s on 16 vCPUs (Intel Xeon).", "r²SCAN single point, 9 runs: from 11 s (3 atoms, 5,832 k-points) to 2.7 min (80 atoms, 6×6×6 k-mesh) on 16 vCPUs (AMD EPYC), summing to 7.4 min.", "r²SCAN relaxation in a fixed cell, 21 runs (3×3×3 k-mesh): from 11 s (81 atoms, 4 steps) to 66 s (80 atoms, 14 steps) on 16 vCPUs (AMD EPYC), summing to 9.6 min.", "Together these used 4.6 vCPU-hours.", "Its runs, timed or not, include those on the perfect crystal, but not any shared ones behind its elements' energies and its competing phases."]}}